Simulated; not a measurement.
{"subject": "Diffusion of one Zr adatom on Co(0001)", "series": ["Adatoms on Co(0001), in which the adatom changes", "Zr adatoms on metals' close-packed faces, in which the substrate's metal changes"], "substrate": "The cell has Co₆₄ and one adatom, in 10.06 × 10.06 Å at 60°, and is 22.0 Å high. It was cut from the hcp crystal (a = 2.516 Å in RPBE, and r²SCAN+rVV10's c/a of 1.626), with close-packed rows along x, and its lowest 32 atoms are held. In RPBE the slab's moments of over 0.3 μB are all parallel. The clean slab was relaxed in each semilocal method, also from one random shake, which found nothing lower by over 0.02 eV. No other reconstruction was tried, whatever the real face does.", "method": {"RPBE": "Plane-wave PAW in the DFT code, with a cutoff of 420 eV (the middle of a smooth one), 3 × 3 k-points centred on Γ, Gaussian smearing of 0.15 eV extrapolated to zero, and a dipole correction. Spin is collinear, with a free moment. Each site and saddle is converged to 0.03 eV/Å on DFT's own forces, and each saddle's DFT curvature along its path is negative or nearly zero, unless a doubt says otherwise. Forces had an SCF tolerance of 1e-6 eV an atom, which is looser than the default. Each energy had the default, and the program's search for lower electronic states. In a magnetic slab that search keeps the order of the slab's moments.", "r²SCAN+rVV10": "Converged in the same way at its own lattice constant (-2.1%), with a cutoff of 510 eV. Its points began at RPBE's, and it had no search of its own for other sites or paths.", "search": "The learned potential PET-OMat-S v1.0.0, corrected to this case's 10 RPBE points, proposed the structures. From 6 unlike places it found 2 sites and traced 2 paths between sites, and 4 exchanges with one surface atom, of which DFT followed the lowest if it came within about 0.6 eV of the hops. Every energy here is DFT's, but which sites a saddle joins, and the stability of each point in other directions, rest on that corrected potential. An exchange that DFT didn't follow can still end far below the adatom's lowest site.", "left_out": "The energies have no zero-point or thermal part, and no spin–orbit coupling. The cell is neutral, and the surface has no defects but those named."}, "known_errors": ["Against 87 measured barriers on flat faces, mostly of metals, r²SCAN+rVV10's median error is 26% (0.08 eV), more often too high than too low, which misses our mark of 20%. Between cases that share an adatom or a substrate and differ by over 0.1 eV, it has the right order in 169 of 186 pairs, with a mean error of 47% of the mean difference. The measurements have errors too, and those of different laboratories sometimes differ severalfold. On the 67 that all three have, the median errors are 25% in r²SCAN+rVV10, 26% in PBEsol and 19% in RPBE.", "Against 26 measured adsorption energies of metal atoms, nearly all on metals, r²SCAN+rVV10's median error is 26% (0.53 eV; always guessing the measured median gives 15%), and it binds too strongly in 21. That misses our mark of 10%.", "A harder search from other starts, begun on another potential, was made for 24 random cases of this sort. It changed none of 31 barriers by over 0.03 eV, and 2 more had a value in only one of the searches. Rearranged structures are only met by chance, and it met one over 0.1 eV below the usual search's lowest in 1 of those cases. In one its lowest site was 1.6 eV (20%) higher.", "In 15 random cases on flat metals, two more layers with a finer k-mesh and more vacuum changed barriers by a mean of 0.01 eV (2% of their mean size) and at most 0.03 eV, and adsorption energies by a mean of 0.04 eV (1% or less of their mean size) and at most 0.14 eV. In 1 case the larger cell gave no barrier. In one more the two cells' lowest sites were unlike structures, 2.8 eV apart.", "In 11 random cases on flat metals, a wider cell changed barriers by a mean of 0.01 eV (3% of their mean size) and at most 0.07 eV, and adsorption energies by a mean of 0.04 eV (1% of their mean size) and at most 0.11 eV. In one more the two cells' lowest sites were unlike structures, 1.1 eV apart."], "meanings": "An adsorption energy is from the clean slab and the free atom, and is negative where the atom binds. A barrier for hopping is the highest saddle on the lowest route that was found from the adatom's lowest site to a copy of it, less that site's energy. A structure counts as rearranged, and not as a site, if an atom of the slab has left its place, or if the adatom lies over 2 Å below where it would touch the slab from above (by covalent radii).", "energies_eV": {"barrier for hopping, in the easiest direction": {"RPBE": 0.19, "r²SCAN+rVV10": 0.147}, "adsorption energy": {"RPBE": -5.683, "r²SCAN+rVV10": -6.072}}, "rates_per_second": {"about": "At 25, 100, 250 and 400 °C, for crossing one copy of that saddle from the site that its barrier counts from, by transition-state theory with no tunnelling or recrossing. Every method takes RPBE's prefactors, which treat the adatom alone, on a held slab, as a quantum harmonic oscillator. The prefactors haven't been checked against measurements, and an error of 0.1 eV in a barrier changes a rate 49-fold at 25 °C and 5.6-fold at 400 °C.", "hopping, in the easiest direction": {"prefactor": "2.0e12, 2.0e12, 2.0e12, 2.0e12 (from vibrations of 2.1, 2.1 and 6.1 THz at the site, and 2.2 and 6.1 THz across the saddle)", "note": "The barrier is under 3 kT from 400 °C in r²SCAN+rVV10. The motion is then no longer by separate hops, and the rate is only a scale.", "RPBE": "1.2e9, 5.5e9, 3.0e10, 7.6e10", "r²SCAN+rVV10": "6.6e9, 2.1e10, 7.7e10, 1.6e11"}}, "routes_in_RPBE": {"barrier for hopping, in the easiest direction": "Routes of this height span the whole plane. On the corrected potential one of them has 2 moves, of 1.5 and 1.5 Å, and advances by (1.3, 2.2) Å."}, "sites_and_saddles_in_RPBE": {"lowest site": {"place": "an hcp hollow (above an atom of the second layer)", "nearest_neighbours_A": "3 Co at 2.38", "height_over_the_clean_slab's_outermost_atom_A": 1.83, "most_displaced_atom_of_the_slab": "Co, by 0.06 Å", "adatom's_Bader_charge_e": 1.02, "adatom's_Hirshfeld_moment_muB_along_the_top_layer's": -0.8, "change_in_the_work_function_eV": -1.18, "atoms_around_the_adatom_A": "Zr 0.00 0.00 0.00; Co 0.00 1.52 -1.83; Co 1.31 -0.76 -1.83; Co -1.31 -0.76 -1.83; Co 2.49 1.44 -1.80; Co -2.49 1.44 -1.80; Co 0.00 -2.88 -1.80; Co 0.00 0.00 -3.80"}, "saddle of the hop": {"energy_over_the_lowest_site_eV": 0.19, "place": "0.4 Å from a bridge", "nearest_neighbours_A": "2 Co at 2.33, 1 Co at 2.58", "height_over_the_clean_slab's_outermost_atom_A": 1.87, "most_displaced_atom_of_the_slab": "Co, by 0.07 Å", "adatom's_Bader_charge_e": 1.01, "adatom's_Hirshfeld_moment_muB_along_the_top_layer's": -0.85, "change_in_the_work_function_eV": -1.2, "adatom's_rough_share_of_the_motion_along_the_path": 0.93, "atoms_around_the_adatom_A": "Zr 0.00 0.00 0.00; Co -1.32 0.36 -1.89; Co 1.32 0.36 -1.89; Co 0.00 -1.83 -1.81; Co 0.00 2.51 -1.82; Co -2.51 -1.82 -1.84; Co 2.51 -1.82 -1.84; Co 0.00 1.08 -3.84; Co -2.51 2.52 -1.86; Co 2.51 2.52 -1.86; Co -1.25 -1.11 -3.85; Co 1.25 -1.11 -3.85"}, "other site 1": {"energy_over_the_lowest_site_eV": 0.181, "place": "an fcc hollow (above no atom of the second layer)", "nearest_neighbours_A": "1 Co at 2.39, 2 Co at 2.40", "height_over_the_clean_slab's_outermost_atom_A": 1.88, "most_displaced_atom_of_the_slab": "Co, by 0.04 Å", "adatom's_Bader_charge_e": 1.01, "adatom's_Hirshfeld_moment_muB_along_the_top_layer's": -0.86, "change_in_the_work_function_eV": -1.22, "atoms_around_the_adatom_A": "Zr 0.00 0.00 0.00; Co -1.29 0.75 -1.87; Co 0.00 -1.49 -1.87; Co 1.30 0.75 -1.87; Co -2.50 -1.45 -1.84; Co 0.00 2.89 -1.85; Co 2.51 -1.45 -1.85; Co -1.26 -0.73 -3.86; Co 0.00 1.45 -3.86; Co 1.26 -0.73 -3.86"}}, "clean_surface": {"work_function_eV": {"RPBE": 4.75, "r²SCAN+rVV10": 5.11}, "top_layer's_d_band_centre_from_the_Fermi_level_eV": {"RPBE": {"Co": -1.36}}, "largest_Hirshfeld_moment_of_an_atom_muB": {"RPBE": 1.77, "r²SCAN+rVV10": 1.87}}, "free_atom": {"moment_muB": {"RPBE": 2.0, "r²SCAN+rVV10": 4.0}, "note": "Each is that method's lowest state, while the real atom has 2 unpaired electrons (by ASE's table)."}, "run_times": ["r²SCAN+rVV10 relaxation of a bulk metal in the DFT code (2 atoms): 14 s on 8 vCPUs (AMD EPYC).", "r²SCAN+rVV10 relaxation of a clean slab (64 atoms): 1,000 s on 16 vCPUs (AMD EPYC).", "RPBE relaxation of a bulk metal in the DFT code (2 atoms): 13 s on 8 vCPUs (AMD EPYC).", "RPBE relaxation of a clean slab, 2 runs (64 atoms): 28 to 134 s each on 16 vCPUs (AMD EPYC).", "search for sites and paths on the learned potential PET-OMat-S v1.0.0 (65 atoms): 146 s on 8 vCPUs (AMD EPYC).", "RPBE single points that steer the search in the DFT code, 2 runs (65 atoms): 181 to 272 s each on 16 vCPUs (AMD EPYC, Intel Xeon).", "search for sites and paths on the learned potential PET-OMat-S v1.0.0, corrected to the DFT points so far, 3 runs (65 atoms): 107 to 264 s each on 8 vCPUs (AMD EPYC).", "RPBE points that settle a minimum, and its search for lower states, in the DFT code, 2 runs (65 atoms): 306 to 639 s each on 16 vCPUs (Intel Xeon).", "RPBE points that settle a saddle, and its search for lower states, in the DFT code (65 atoms): 367 s on 16 vCPUs (AMD EPYC).", "RPBE single point of a clean slab, with the search for lower states, in the DFT code (64 atoms): 142 s on 16 vCPUs (AMD EPYC).", "RPBE states of a free atom in the DFT code (1 atoms): 22 s on 8 vCPUs (AMD EPYC).", "RPBE single points for the adatom's vibrations in the DFT code, 2 runs (65 atoms): 368 to 507 s each on 16 vCPUs (Intel Xeon).", "r²SCAN+rVV10 single point of a clean slab, with the search for lower states, in the DFT code (64 atoms): 250 s on 16 vCPUs (AMD EPYC).", "r²SCAN+rVV10 states of a free atom in the DFT code (1 atoms): 112 s on 8 vCPUs (AMD EPYC).", "r²SCAN+rVV10 points that settle a minimum, and its search for lower states, in the DFT code, 2 runs (65 atoms): 483 to 1,283 s each on 16 vCPUs (AMD EPYC, AMD EPYC 9755).", "r²SCAN+rVV10 points that settle a saddle, and its search for lower states, in the DFT code (65 atoms): 1,174 s on 16 vCPUs (Intel Xeon)."]}